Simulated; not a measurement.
{"formula": "Ag5Al4", "space_group": "C2/m", "property": "electric field gradients and quadrupole couplings", "method": {"name": "r²SCAN", "program": "dft", "known_error": "In our tests on 74 crystals, 83 quadrupole couplings of various elements lay typically 10% from the measured ones, and within 25% four times in five, though small ones can be far off."}, "notes": ["The gradients are for atoms at rest. Vzz is the tensor's principal value of largest size. A coupling is the size of eQVzz/h, for the isotope's tabulated quadrupole moment Q (Stone, IAEA, INDC(NDS)-0833, 2021). A site's number counts its element's sites in the structure's order."], "caution": "Some of these results are doubtful; see the notes after them.", "structure": {"cell": {"a": 12.03, "b": 4.013, "c": 6.527, "beta": 110.33}, "sites": [["Ag", "2a", 0, 0, 0], ["Ag", "4i", 0.1234, 0, 0.6757], ["Ag", "4i", 0.4388, 0, 0.6671], ["Al", "4i", 0.2198, 0, 0.3285], ["Al", "4i", 0.3364, 0, 0.0085]], "relaxed_in": "r²SCAN", "starting_structure": "a calculated one from the Alexandria database"}, "values": {"sites": {"Ag1": {"Vzz_1e21_V_per_m2": -1.79, "asymmetry": 0.35}, "Ag2": {"Vzz_1e21_V_per_m2": -1.17, "asymmetry": 0.55}, "Ag3": {"Vzz_1e21_V_per_m2": 1.81, "asymmetry": 0.72}, "Al1": {"Vzz_1e21_V_per_m2": -0.78, "asymmetry": 0.58, "Vzz_axis": "towards a neighbouring Ag", "isotope": "27Al", "quadrupole_coupling_size_MHz": 2.76, "highest_NQR_line_MHz": 0.781}, "Al2": {"Vzz_1e21_V_per_m2": 0.61, "asymmetry": 0.84, "Vzz_axis": "along its bonds to Ag and Al", "isotope": "27Al", "quadrupole_coupling_size_MHz": 2.15, "highest_NQR_line_MHz": 0.583}}}, "ground_state": {"method": "r²SCAN", "program": "dft", "energy_above_hull_meV_per_atom": 31, "magnetic_order": "none"}, "notes_on_the_results": {"notes": ["By Löwdin's projections, Al1's p orbital along the axis of Vzz holds 0.95 electrons, and the two across it 0.80 each on average; Al2's p orbital along the axis of Vzz holds 0.79 electrons, and the two across it 0.86 each on average. These counts move charge from anions to cations, so they compare only between sites with like neighbours, and to about 0.03 electron. In our tests an imbalance of under 0.2 electron followed the gradient poorly.", "At Ag1, Ag2 and Ag3, a coarser mesh of k-points may change the gradient by up to a quarter, or by 0.04 × 10²¹ V/m² where it is small.", "Where the asymmetry is near 1, Vzz's sign and axis say little.", "The remaining notes are on the crystal's structure and ground state.", "Another structure of this formula, one from Alexandria in space group P-1, lies 9 meV per atom below the crystal."]}, "run_times": {"this_property": ["r²SCAN single point with electric field gradients, 2 runs (9 atoms): 9 s (1,470 k-points) and 38 s (2,640 k-points) on 16 vCPUs.", "r²SCAN single point (9 atoms, 640 k-points): 12 s on 16 vCPUs (Intel Xeon).", "Together these used 16 vCPU-minutes."]}}